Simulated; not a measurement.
{"formula": "BaTi6O12", "space_group": "P-1", "property": "relaxed structure and formation energy", "method": {"name": "r²SCAN+U (U = 1.4 eV on Ti)", "program": "dft", "known_error": "On oxides and halides with a U in our tests, it missed measured formation enthalpies by 0.03 eV per atom and volumes by 1% on average. Its competing phases and elements may have used one too. Put on one zero, their energies agreed within 0.13 meV per atom in nine of ten, but about one magnetic run in fifty ended in another state."}, "notes": ["A learned potential took the relaxation's first steps, and DFT finished it. No distortion of lower symmetry was looked for, except any that an order of spins or orbitals brings, so the crystal may be unstable against one.", "The hull is built from a list of measured and predicted phases of these elements, in the same method. Most of those were relaxed by a learned potential and then loosely by DFT, which in a few left the potential's cell as it was.", "The energies of the metals with a U, and of O₂, F₂ and Cl₂, each have a shift that is fitted to measured formation enthalpies.", "A label such as Ti1 counts that element's sites, in the structure's order.", "The formation energy is relative to bcc Ba, Ti's fitted energy and O₂'s fitted energy.", "In our tests on six oxides and oxyhalides of Ti or V with one d electron, the gap in r²SCAN with a U was 0.1 to 0.7 eV too narrow in three, but about 0.8 too wide in the three whose measured gaps are only 0.1 to 0.2 eV.", "r²SCAN+U can choose the wrong magnetic order, or give one to a crystal that really has none.", "A U can give moments to a compound with one d electron that really has none, as it does the metal SrVO₃, and VO₂, whose ions really pair.", "With a U, an order of the d orbitals can distort a crystal far more than it really does."], "caution": "Some of these results are doubtful; see the notes after them.", "structure": {"cell": {"a": 8.413, "b": 8.425, "c": 8.506, "alpha": 105.2, "beta": 107.41, "gamma": 115.56}, "sites": [["Ba", "2i", 0.2241, 0.2256, 0.0065], ["Ti", "2i", 0.0127, 0.5033, 0.1868], ["Ti", "2i", 0.1706, 0.9872, 0.4791], ["Ti", "2i", 0.1743, 0.3555, 0.5221], ["Ti", "2i", 0.3121, 0.8286, 0.8148], ["Ti", "2i", 0.3437, 0.8327, 0.1797], ["Ti", "2i", 0.4998, 0.6892, 0.5195], ["O", "2i", 0.127, 0.8254, 0.615], ["O", "2i", 0.1341, 0.1749, 0.6417], ["O", "2i", 0.1554, 0.8009, 0.2781], ["O", "2i", 0.1584, 0.8101, 0.9493], ["O", "2i", 0.1831, 0.5469, 0.7104], ["O", "2i", 0.1863, 0.1501, 0.3503], ["O", "2i", 0.189, 0.5467, 0.0515], ["O", "2i", 0.199, 0.4956, 0.3758], ["O", "2i", 0.4555, 0.1434, 0.6174], ["O", "2i", 0.464, 0.4985, 0.6431], ["O", "2i", 0.4857, 0.1269, 0.946], ["O", "2i", 0.4894, 0.1269, 0.2774]], "relaxed_in": "r²SCAN+U (U = 1.4 eV on Ti)", "before_relaxation": {"source": "a calculated one from the Materials Project", "space_group": "I4/m", "cell": {"a": 10.169, "c": 8.894}, "sites": [["Ba", "4e", 0, 0, 0.2204], ["Ti", "8h", 0.1669, 0.3479, 0], ["Ti", "16i", 0.1487, 0.6663, 0.1615], ["O", "8h", 0.1514, 0.8064, 0], ["O", "8h", 0.1631, 0.5359, 0], ["O", "16i", 0.04, 0.3294, 0.1674], ["O", "16i", 0.1572, 0.7987, 0.3371]]}}, "values": {"formation_energy_eV_per_atom": -3.323, "energy_above_hull_meV_per_atom": 0, "band_gap_eV": 0.63, "density_g_per_cm3": 4.43, "volume_Å3_per_atom": 12.17, "magnetic_order": "ferromagnetic", "kind_of_order_is_decided_in_this_method": true, "net_moment_μB_per_formula_unit": 2.0, "dimensions_of_bonding": 3, "is_polar": false, "nearest_neighbours_Å": {"Ti–O": 1.91, "Ba–O": 2.76}, "neighbours": {"Ba": "10 O (4 at 2.76 to 2.83 and 6 at 3.17 to 3.25 Å) [1 more O at 3.49 Å]", "Ti1 and Ti6": "6 O at 1.92 to 2.12 Å [TiO₆ octahedron, uneven bonds, angles 80 to 101°]", "Ti2, Ti3, Ti4 and Ti5": "6 O at 1.91 to 2.04 Å [TiO₆ octahedron, angles 80 to 97°]", "O1, O5, O8 and O9": "3 Ti at 1.91 to 2.04 Å", "O2, O7, O10 and O11": "3 Ti at 1.94 to 2.11 Å and 1 Ba at 2.76 to 2.83 Å", "O3 and O12": "3 Ti at 1.92 to 2.04 Å and 1 Ba at 3.24 to 3.25 Å", "O4 and O6": "3 Ti at 1.95 to 2.12 Å and 2 Ba at 3.17 to 3.25 Å"}, "shortest_distances_of_other_pairs_Å": {"Ti–Ti": 2.93, "Ba–Ti": 3.69, "Ba–Ba": 3.98}, "lowest_mixture_of_other_formulas": [{"formula": "Ba3Ti20O40", "space_group": "C2/m", "share_of_atoms": 0.834, "formation_energy_eV_per_atom": -3.323, "structure_is_from": "the Materials Project"}, {"formula": "Ba4Ti12O27", "space_group": "C2/m", "share_of_atoms": 0.101, "formation_energy_eV_per_atom": -3.366, "structure_is_from": "the Materials Project"}, {"formula": "Ba2Ti13O22", "space_group": "C2/m", "share_of_atoms": 0.065, "formation_energy_eV_per_atom": -3.213, "structure_is_from": "the Materials Project"}], "energy_above_that_mixture_meV_per_atom": -3}, "notes_on_the_results": {"notes": ["The crystal's relaxation began in space group I4/m with 38 atoms in the primitive cell, and didn't keep that symmetry.", "Through its 10 O, Ba shares faces with 1 Ba and 2 Ti, edges with 6 Ti, and corners with 12 Ti. Through its 6 O, each Ti shares a face with 0 to 1 Ba, edges with 0 to 2 Ba and 4 Ti, and corners with 1 to 4 Ba and 4 Ti (Ti–O–Ti 127 to 137°).", "Another structure of this formula, one from the Materials Project in space group C2/m, lies 3 meV per atom above the crystal, which counts as a tie, and has nearly the same volume.", "Occupations of the d shells' natural orbitals, out of 1 for each spin, with U = 1.4 eV on Ti: Ti5, majority 0.31, 0.29, 0.19, 0.17, 0.16 and minority 0.29 × 2, 0.16 × 2, 0.14; Ti3, majority 0.31, 0.29, 0.19, 0.17, 0.16 and minority 0.29 × 2, 0.16, 0.15, 0.14; Ti6, majority 0.83, 0.26, 0.21, 0.13, 0.12 and minority 0.24, 0.21, 0.11 × 2, 0.08; Ti1, majority 0.84, 0.26, 0.21, 0.13, 0.12 and minority 0.24, 0.21, 0.11 × 2, 0.07. Other sites are left out.", "The electrons with a U may settle in several states, and this is the lowest that a search found in this cell. The orbitals with a U have less symmetry than the starting structure, and the atoms were free to follow.", "Whether the band gap is direct is left open, since the calculated cell is nearly 3 copies of a smaller one, whose bands it folds together."]}, "run_times": {"relaxation_and_ground_state": ["The learned potential PET-MAD, first guess at the structure, which DFT may not use (38 atoms): 17 s on 4 vCPUs (Intel Xeon).", "r²SCAN+U single point, 69 runs: from 12 s (38 atoms, 3×3×3 k-mesh, spin-polarised) to 3.2 min (38 atoms, 144 k-points, spin-polarised) on 16 vCPUs (AMD EPYC), summing to 81 min.", "r²SCAN+U single point (38 atoms, 45 k-points, light settings): 22 s on 4 vCPUs (AMD EPYC).", "r²SCAN+U search for the lowest filling of the orbitals (38 atoms, 2×2×2 k-mesh, spin-polarised, light settings): 71 s on 4 vCPUs (AMD EPYC).", "r²SCAN+U search for the lowest filling of the orbitals, 2 runs (38 atoms, 8 k-points, spin-polarised, light settings): 23 s to 2.0 min each on 16 vCPUs (AMD EPYC).", "r²SCAN+U relaxation, 10 runs: from 46 s (38 atoms, 45 k-points, spin-polarised, 9 steps) to 7.2 min (38 atoms, 4×4×4 k-mesh, spin-polarised, 21 steps) on 16 vCPUs (AMD EPYC), summing to 30 min.", "r²SCAN+U single point, 19 runs (spin-polarised): from 45 s (38 atoms, 45 k-points, light settings) to 11 min (152 atoms, 12 k-points, light settings) on 16 vCPUs (AMD EPYC), summing to 51 min.", "r²SCAN+U single point with band energies, 3 runs (38 atoms, 192 k-points, spin-polarised): from 1.7 min (bands at 15 k-points) to 3.8 min (bands at 199 k-points) on 16 vCPUs (AMD EPYC), summing to 7.2 min.", "Together these used 46 vCPU-hours."]}}